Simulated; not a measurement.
{"formula": "FeRuO4", "space_group": "P2_1/c", "property": "lattice thermal conductivity", "of": {"temperature_K": 600}, "method": {"name": "the phonons' Boltzmann equation with three-phonon, four-phonon and isotope scattering but none by spins, and wave-like tunnelling between branches, on forces from r²SCAN+U", "program": "The DFT code, phono3py 4.13 and FourPhonon 1.3, with our own scripts for the force constants", "known_error": "In our test of r²SCAN near 300 K on 44 crystals that are bonded in three dimensions, it lay typically 13% above single crystals' measured values and 50% above polycrystals', and one in ten was off by a factor of 2. None of those was a metal or a magnet, or held hydrogen."}, "notes": ["Fe and Ru are ordered here on sites with like surroundings, over which a real sample may mix them at random. The conductivity is the ordered model's. Scattering by disorder is left out, so the disordered alloy's may be several times lower, above all where it mixes unlike masses.", "The conductivity is a mean over directions, for the perfect lattice as it is at 0 K, whether or not that survives to this temperature.", "The forces are those of the antiferromagnetic state that was calculated, at 0 K. Heat that the spins carry is left out, and so is their scattering of phonons. That scattering would lower the lattice's part, above all where the spins are disordered. In our test at 300 K, MnF₂, MnO and MnTe, and NiO and Fe₂O₃ with a U, came out at 0.7 to 1.4 times their measured conductivities, but Cr₂O₃ at 3.4 times.", "The strongest bonds set the cubic forces' share, which says little of a loosely held atom.", "The carriers' medians are weighted by the heat that each mode carries, and that of the free path needn't be the product of the other two. These medians follow whichever modes still carry the heat, so more scattering can raise them.", "Branches are counted from the lowest at each wavevector.", "The phonons' mesh has 729 wavevectors, and a listed mode's share of the heat is that of all its equivalent wavevectors together. The modes nearest Γ also stand for the longer waves that the mesh misses, so their shares, and those of the lowest frequencies, depend on the mesh.", "Tunnelling between branches is in the conductivity, and is left out of the shares of the heat and of the medians.", "An element's sites are numbered in the order in which the structure lists them.", "The heat capacity and the diffusivity too are the vibrations' alone.", "Wavevectors q are in the reciprocal axes of the conventional cell.", "The remaining notes are on the crystal's structure and ground state.", "r²SCAN+U can choose the wrong magnetic order, or give one to a crystal that really has none."], "caution": "Some of these results are doubtful; see the notes after them.", "values": {"conductivity_W_per_m_K": 7.5, "conductivity_by_axis_W_per_m_K": {"a": 7.2, "b": 7.0, "c": 7.8}, "principal_conductivities_W_per_m_K": [7.0, 7.1, 8.3], "isotopically_pure_conductivity_W_per_m_K": 7.5, "conductivity_in_100_nm_grains_W_per_m_K": 5.6, "conductivity_by_axis_within_one_100_nm_grain_W_per_m_K": {"a": 5.3, "b": 5.3, "c": 5.8}, "frequency_below_which_heat_is_carried_in_100_nm_grains_cm-1": {"50%": 107, "90%": 240}, "percent_of_heat_by_the_lowest_three_branches_in_100_nm_grains": 64, "lattice_thermal_diffusivity_mm2_per_s": 2.1, "isochoric_heat_capacity_MJ_per_m3_K": 3.63, "heat_carriers": {"median_free_path_nm": 24, "median_speed_km_per_s": 3.9, "median_lifetime_ps": 5.2, "percent_of_heat_capacity_that_carries_half_the_heat": 0.87}, "frequency_below_which_heat_is_carried_cm-1": {"50%": 88, "90%": 216}, "percent_of_heat_by_frequency_cm-1": {"0 to 50": 19, "50 to 100": 39, "100 to 150": 17, "150 to 200": 12, "200 to 250": 6, "250 to 300": 2, "over 300": 4}, "percent_of_heat_by_branch": {"1": 37, "2": 19, "3": 17, "4": 2, "5": 4, "6": 4, "7 to 36": 17}, "modes_that_carry_the_most_heat": [{"branch": 3, "at": "q = (1/9, 0, 0)", "equivalent_wavevectors": 2, "frequency_cm-1": 59, "speed_km_per_s": 8.0, "lifetime_ps": 20, "percent_of_heat": 2.8}, {"branch": 1, "at": "q = (0, 0, 1/9)", "equivalent_wavevectors": 2, "frequency_cm-1": 30, "speed_km_per_s": 4.1, "lifetime_ps": 66, "percent_of_heat": 2.5}, {"branch": 1, "at": "q = (0, 1/9, 0)", "equivalent_wavevectors": 2, "frequency_cm-1": 35, "speed_km_per_s": 4.2, "lifetime_ps": 48, "percent_of_heat": 2.3}, {"branch": 3, "at": "q = (0, 0, 1/9)", "equivalent_wavevectors": 2, "frequency_cm-1": 59, "speed_km_per_s": 8.0, "lifetime_ps": 15, "percent_of_heat": 2.1}, {"branch": 1, "at": "q = (1/9, 1/9, 0)", "equivalent_wavevectors": 4, "frequency_cm-1": 38, "speed_km_per_s": 4.1, "lifetime_ps": 26, "percent_of_heat": 1.9}, {"branch": 1, "at": "q = (1/9, 0, −1/9)", "equivalent_wavevectors": 2, "frequency_cm-1": 35, "speed_km_per_s": 4.3, "lifetime_ps": 44, "percent_of_heat": 1.9}, {"branch": 1, "at": "q = (0, 1/9, 1/9)", "equivalent_wavevectors": 4, "frequency_cm-1": 37, "speed_km_per_s": 3.8, "lifetime_ps": 27, "percent_of_heat": 1.6}, {"branch": 2, "at": "q = (1/9, 1/9, −1/9)", "equivalent_wavevectors": 4, "frequency_cm-1": 49, "speed_km_per_s": 4.0, "lifetime_ps": 23, "percent_of_heat": 1.6}], "heat_capacity_weighted_anharmonic_linewidth_percent_of_frequency": 3.8, "cubic_forces_at_classical_thermal_displacements_percent_of_harmonic": 21, "four_phonon_percent_of_heat_carrying_phonons_scattering": 8, "tunnelling_percent_of_conductivity": 8}, "structure": {"cell": {"a": 5.486, "b": 4.571, "c": 5.484, "beta": 113.27}, "sites": [["Fe", "2a", 0, 0, 0], ["Ru", "2d", 0.5, 0, 0.5], ["O", "4e", 0.1616, 0.1924, 0.3592], ["O", "4e", 0.3539, 0.7064, 0.6623]], "relaxed_in": "r²SCAN+U (U = 2.5 eV on Fe)", "starting_structure": "a calculated one from the Alexandria database"}, "ground_state": {"method": "r²SCAN+U", "program": "dft", "energy_above_hull_meV_per_atom": 0, "magnetic_order": "antiferromagnetic"}, "notes_on_the_results": {"notes": ["The force constants were fitted to the forces in 118 randomly displaced supercells, without the long-range forces of Born charges, which couldn't be calculated.", "The direction of the lowest principal value lies along b.", "The conductivity would be 8% higher without four-phonon scattering, and unchanged in the relaxation-time approximation.", "Our own correction for the longest sound waves, which phono3py's mesh samples poorly, gives 12% of the conductivity.", "The grains' walls are taken to scatter every phonon. The conductivity in grains includes 0.63 W/(m K) of tunnelling, which was calculated again with the walls' scattering added to the modes' widths. The values by axis within one grain include tunnelling.", "Tunnelling isn't calculated again for the mean values without four-phonon scattering and with one isotope of each element, but is held at 0.63 W/(m K).", "By the fitted force constants, the lowest optical mode at Γ is 127 cm⁻¹, with 100% of its kinetic energy on O (61% on O2 and 39% on O1); and the lowest mode of the waves that double the cell, at q = (1/2, 0, 0), is 99 cm⁻¹, moving the atoms mostly along c, with 79% of its kinetic energy on Ru and 21% on O (17% on O2). A mode can be low because its atoms are heavy, so these shares needn't show which atom is held most loosely.", "A separate calculation of its harmonic spectrum, by frozen waves, found no imaginary mode at its own wavevectors.", "The remaining notes are on the crystal's structure and ground state.", "The crystal has moments on Ru, which has no U, and in our tests on such compounds the gap in r²SCAN+U was typically a third of HSE06's.", "The ground state leaves out spin–orbit coupling, which is strong on Ru, and can change or remove the moments, and with them the order and any gap."]}, "run_times": {"this_property": ["Drawing of randomly displaced supercells: 2 s on 4 vCPUs (AMD EPYC).", "r²SCAN+U single point, 122 runs (spin-polarised): from 29 s (36 atoms, 4×4×4 k-mesh) to 3.9 min (60 atoms, 96 k-points) on 16 vCPUs, summing to 2.3 h.", "PBEsol+U single point, 7 runs (12 atoms, spin-polarised): from 5 s (36 k-points, light settings) to 11 s (72 k-points) on 4 vCPUs (AMD EPYC), summing to 56 s.", "PBEsol+U single point, 2 runs (12 atoms, 288 k-points, spin-polarised): 12 to 13 s each on 16 vCPUs (AMD EPYC).", "PBEsol+U relaxation (12 atoms, 150 k-points, spin-polarised, 6 steps): 15 s on 16 vCPUs (AMD EPYC).", "PBEsol+U search for the lowest filling of the orbitals (12 atoms, 24 k-points, spin-polarised, light settings): 25 s on 4 vCPUs (AMD EPYC).", "PBEsol+U single point with band energies, 4 runs (12 atoms, 288 k-points, spin-polarised): from 10 s (bands at 8 k-points) to 25 s (bands at 468 k-points) on 16 vCPUs (AMD EPYC), summing to 61 s.", "phono3py and FourPhonon, phonon Boltzmann transport with three-phonon scattering and randomly sampled four-phonon processes, after a fit of force constants to given forces (12 atoms, 729 three-phonon q-points): 5.2 min on 16 vCPUs (AMD EPYC).", "Together these used 39 vCPU-hours."]}}